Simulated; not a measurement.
{"formula": "Ba3Al2(PO4)4", "space_group": "P-1", "property": "electric field gradients and quadrupole couplings", "method": {"name": "r²SCAN", "program": "dft", "known_error": "In our tests on 74 crystals, 83 quadrupole couplings of various elements lay typically 10% from the measured ones, and within 25% four times in five, though small ones can be far off."}, "notes": ["The gradients are for atoms at rest. Vzz is the tensor's principal value of largest size. A coupling is the size of eQVzz/h, for the isotope's tabulated quadrupole moment Q (Stone, IAEA, INDC(NDS)-0833, 2021). A site's number counts its element's sites in the structure's order.", "The remaining notes are on the crystal's structure and ground state.", "The gap in r²SCAN is typically 20 to 30% too narrow, by our tests."], "caution": "Some of these results are doubtful; see the notes after them.", "values": {"sites": {"Ba1": {"Vzz_1e21_V_per_m2": 7.82, "asymmetry": 0.95, "isotope": "137Ba", "quadrupole_coupling_size_MHz": 44.6, "highest_NQR_line_MHz": 25.4}, "Ba2": {"Vzz_1e21_V_per_m2": -9.26, "asymmetry": 0.64, "isotope": "137Ba", "quadrupole_coupling_size_MHz": 52.8, "highest_NQR_line_MHz": 28.1}, "Ba3": {"Vzz_1e21_V_per_m2": -6.36, "asymmetry": 0.11, "isotope": "137Ba", "quadrupole_coupling_size_MHz": 36.3, "highest_NQR_line_MHz": 18.2}, "Al1": {"Vzz_1e21_V_per_m2": -0.72, "asymmetry": 0.98, "isotope": "27Al", "quadrupole_coupling_size_MHz": 2.55, "highest_NQR_line_MHz": 0.676}, "Al2": {"Vzz_1e21_V_per_m2": 1.65, "asymmetry": 0.42, "Vzz_axis": "towards a neighbouring O", "isotope": "27Al", "quadrupole_coupling_size_MHz": 5.84, "highest_NQR_line_MHz": 1.7}, "P1": {"Vzz_1e21_V_per_m2": 2.78, "asymmetry": 0.76}, "P2": {"Vzz_1e21_V_per_m2": -4.2, "asymmetry": 0.79}, "P3": {"Vzz_1e21_V_per_m2": 2.72, "asymmetry": 0.55}, "P4": {"Vzz_1e21_V_per_m2": -3.66, "asymmetry": 0.96}, "O1": {"Vzz_1e21_V_per_m2": 9.47, "asymmetry": 0.3, "isotope": "17O", "quadrupole_coupling_size_MHz": 5.86, "highest_NQR_line_MHz": 1.73}, "O2": {"Vzz_1e21_V_per_m2": 10.6, "asymmetry": 0.05, "isotope": "17O", "quadrupole_coupling_size_MHz": 6.59, "highest_NQR_line_MHz": 1.98}, "O3": {"Vzz_1e21_V_per_m2": 7.78, "asymmetry": 0.05, "isotope": "17O", "quadrupole_coupling_size_MHz": 4.82, "highest_NQR_line_MHz": 1.44}, "O4": {"Vzz_1e21_V_per_m2": 9.31, "asymmetry": 0.24, "isotope": "17O", "quadrupole_coupling_size_MHz": 5.76, "highest_NQR_line_MHz": 1.71}, "O5": {"Vzz_1e21_V_per_m2": 10.5, "asymmetry": 0.27, "isotope": "17O", "quadrupole_coupling_size_MHz": 6.5, "highest_NQR_line_MHz": 1.92}, "O6": {"Vzz_1e21_V_per_m2": 8.19, "asymmetry": 0.16, "isotope": "17O", "quadrupole_coupling_size_MHz": 5.07, "highest_NQR_line_MHz": 1.51}, "O7": {"Vzz_1e21_V_per_m2": 7.89, "asymmetry": 0.13, "isotope": "17O", "quadrupole_coupling_size_MHz": 4.88, "highest_NQR_line_MHz": 1.46}, "O8": {"Vzz_1e21_V_per_m2": 10.2, "asymmetry": 0.24, "isotope": "17O", "quadrupole_coupling_size_MHz": 6.33, "highest_NQR_line_MHz": 1.88}, "O9": {"Vzz_1e21_V_per_m2": 7.63, "asymmetry": 0.18, "isotope": "17O", "quadrupole_coupling_size_MHz": 4.72, "highest_NQR_line_MHz": 1.41}, "O10": {"Vzz_1e21_V_per_m2": 9.99, "asymmetry": 0.3, "isotope": "17O", "quadrupole_coupling_size_MHz": 6.18, "highest_NQR_line_MHz": 1.82}, "O11": {"Vzz_1e21_V_per_m2": 8.27, "asymmetry": 0.09, "isotope": "17O", "quadrupole_coupling_size_MHz": 5.12, "highest_NQR_line_MHz": 1.53}, "O12": {"Vzz_1e21_V_per_m2": 10.2, "asymmetry": 0.1, "isotope": "17O", "quadrupole_coupling_size_MHz": 6.31, "highest_NQR_line_MHz": 1.89}, "O13": {"Vzz_1e21_V_per_m2": 8.95, "asymmetry": 0.39, "isotope": "17O", "quadrupole_coupling_size_MHz": 5.54, "highest_NQR_line_MHz": 1.62}, "O14": {"Vzz_1e21_V_per_m2": 7.73, "asymmetry": 0.18, "isotope": "17O", "quadrupole_coupling_size_MHz": 4.79, "highest_NQR_line_MHz": 1.43}, "O15": {"Vzz_1e21_V_per_m2": 7.5, "asymmetry": 0.22, "isotope": "17O", "quadrupole_coupling_size_MHz": 4.64, "highest_NQR_line_MHz": 1.38}, "O16": {"Vzz_1e21_V_per_m2": 9.79, "asymmetry": 0.22, "isotope": "17O", "quadrupole_coupling_size_MHz": 6.06, "highest_NQR_line_MHz": 1.8}}}, "structure": {"cell": {"a": 8.916, "b": 9.372, "c": 9.73, "alpha": 108.01, "beta": 93.36, "gamma": 108.02}, "sites": [["Ba", "2i", 0.0093, 0.2561, 0.1026], ["Ba", "2i", 0.3686, 0.6742, 0.6449], ["Ba", "2i", 0.423, 0.1934, 0.9267], ["Al", "2i", 0.195, 0.727, 0.2771], ["Al", "2i", 0.2388, 0.225, 0.5251], ["P", "2i", 0.1496, 0.911, 0.5974], ["P", "2i", 0.1642, 0.4441, 0.8223], ["P", "2i", 0.2777, 0.0355, 0.1917], ["P", "2i", 0.3991, 0.543, 0.2941], ["O", "2i", 0.0182, 0.5701, 0.1874], ["O", "2i", 0.0298, 0.1283, 0.4317], ["O", "2i", 0.1731, 0.0609, 0.0784], ["O", "2i", 0.1914, 0.8636, 0.1912], ["O", "2i", 0.1895, 0.3827, 0.6604], ["O", "2i", 0.1977, 0.3445, 0.9078], ["O", "2i", 0.2008, 0.88, 0.7342], ["O", "2i", 0.2056, 0.8044, 0.4671], ["O", "2i", 0.2521, 0.4755, 0.3577], ["O", "2i", 0.2438, 0.0872, 0.6178], ["O", "2i", 0.2536, 0.6242, 0.8872], ["O", "2i", 0.3032, 0.1549, 0.3477], ["O", "2i", 0.3638, 0.6716, 0.2355], ["O", "2i", 0.4382, 0.4194, 0.1756], ["O", "2i", 0.4419, 0.049, 0.1478], ["O", "2i", 0.4548, 0.3625, 0.58]], "relaxed_in": "r²SCAN", "starting_structure": "a calculated one from the Open Quantum Materials Database"}, "ground_state": {"method": "r²SCAN", "program": "dft", "energy_above_hull_meV_per_atom": 0, "magnetic_order": "none"}, "notes_on_the_results": {"notes": ["By Löwdin's projections, Al1's p orbital along the axis of Vzz holds 0.38 electrons, and the two across it 0.38 each on average; Al2's p orbital along the axis of Vzz holds 0.36 electrons, and the two across it 0.41 each on average. These counts move charge from anions to cations, so they compare only between sites with like neighbours, and to about 0.03 electron. In our tests an imbalance of under 0.2 electron followed the gradient poorly.", "Where the asymmetry is near 1, Vzz's sign and axis say little."]}, "run_times": {"this_property": ["r²SCAN single point with electric field gradients (50 atoms, 64 k-points): 37 s on 16 vCPUs (AMD EPYC).", "r²SCAN single point (50 atoms, 64 k-points): 60 s on 16 vCPUs (AMD EPYC).", "Together these used 26 vCPU-minutes."]}}